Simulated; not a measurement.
{"formula": "YCuHfS4", "space_group": "Imma", "property": "surface energy and band edges", "of": {"face": "(0 1 1)", "termination": "half a plane of Y, with Cu at 0.80 Å beneath it as cut"}, "method": {"name": "r²SCAN on a slab, with HSE06 for the band edges that are marked so", "program": "dft", "known_error": "In our tests on ten faces, ionisation energies were on average 0.4 eV off in HSE06 and 0.8 in r²SCAN, and up to 1.1 and 1.7 too low (MgO), and seven faces' affinities 0.3 and 0.4 eV off on average, and up to 0.9 and 1.2; the surface energy is untested."}, "notes": ["The cut leaves half of one plane on each side, and a face that ends in a whole plane can have very different values.", "The cut breaks 6.2 Y–S (2.69 to 2.73 Å) and 4.1 Cu–S (2.40 Å) bonds per nm², for the two new faces together.", "The slab is bare and stoichiometric. A learned potential (PET-OMat) chose its cut and starting positions, from which r²SCAN relaxed it, with its middle held. A reconstruction may have been missed.", "The values leave out spin–orbit coupling.", "The remaining notes are on the crystal's structure and ground state.", "r²SCAN puts Cu's and Ag's filled d levels too high, so such a compound's gap is typically 0.6 to 1.1 eV too narrow, and can close."], "caution": "Some of these results are doubtful; see the notes after them.", "structure": {"cell": {"a": 7.431, "b": 7.594, "c": 10.681}, "sites": [["Y", "4a", 0, 0, 0], ["Cu", "4e", 0, 0.25, 0.6212], ["Hf", "4c", 0.25, 0.25, 0.25], ["S", "8h", 0, 0.0138, 0.2552], ["S", "8i", 0.244, 0.25, 0.4873]], "relaxed_in": "r²SCAN", "starting_structure": "a calculated one from the Alexandria database", "slab": {"atoms": 84, "thickness_A": 18.6, "surface_cell": {"a": 7.53, "b": 12.93, "gamma": 89.1}}}, "values": {"surface_energy_J_per_m2": 0.66, "ionisation_energy_eV": 3.61, "electron_affinity_eV": 3.34, "ionisation_energy_hse06_eV": 4.08, "electron_affinity_hse06_eV": 3.09, "gap_at_face_eV": 0.27, "tensile_surface_stress_averaged_over_directions_N_per_m": -0.2, "outer_atoms_move_out_from_slab_middle_A": {"Y": -0.23}}, "ground_state": {"method": "r²SCAN", "program": "dft", "energy_above_hull_meV_per_atom": 10, "magnetic_order": "none"}, "notes_on_the_results": {"notes": ["Those differ slightly, which adds to the error of any difference between the runs, and can by itself fail a check."]}, "run_times": {"this_property": ["The learned potential PET-OMat, first guess at the structure, which DFT may not use (14 atoms): 6 s on 4 vCPUs (AMD EPYC).", "The learned potential PET-OMat, screening and relaxations of candidate slabs, 3 runs (at most 128 atoms): from 72 s (1 face) to 5.8 min (12 faces) on 16 vCPUs, summing to 8.6 min.", "r²SCAN single point, 18 runs: from 16 s (56 atoms, 6 k-points, cell with vacuum) to 6.6 min (84 atoms, 32 k-points, cell with vacuum) on 16 vCPUs, summing to 29 min.", "r²SCAN single point, 4 runs: from 29 s (14 atoms, 112 k-points) to 73 s (28 atoms, 16 k-points, cell with vacuum) on 4 vCPUs (Intel Xeon), summing to 3.4 min.", "r²SCAN relaxation in a fixed cell, 6 runs (cell with vacuum): from 18 s (28 atoms, 9 k-points, 6 steps) to 4.1 min (84 atoms, 6 k-points, 8 steps) on 16 vCPUs, summing to 10 min.", "r²SCAN single point with band energies, 3 runs (cell with vacuum): from 58 s (42 atoms, 16 k-points, bands at 16 k-points) to 1.8 min (84 atoms, 8 k-points, bands at 17 k-points) on 16 vCPUs, summing to 4.5 min.", "r²SCAN single point with band energies, 2 runs (14 atoms, bands at 1 k-point): 13 s (48 k-points) and 16 s (4×4×4 k-mesh) on 4 vCPUs (Intel Xeon).", "HSE06 single point, 4 runs: from 16 s (14 atoms, 48 k-points) to 10 min (56 atoms, 6 k-points, cell with vacuum) on 16 vCPUs, summing to 15 min.", "HSE06 single point (14 atoms, 48 k-points): 72 s on 16 vCPUs (AMD EPYC).", "HSE06 single point with band energies (14 atoms, 48 k-points, bands at 4 k-points): 43 s on 16 vCPUs (AMD EPYC).", "Together these used 19 vCPU-hours.", "These runs were for 5 cuts of its faces together."]}}